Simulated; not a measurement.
{"formula": "Ca5Te3O14", "space_group": "Cmce", "property": "effective masses", "method": {"name": "r²SCAN without spin–orbit coupling or phonons, as the bare bands' conductivity masses, averaged over each edge's carriers at 300 K", "program": "The DFT code and BoltzTraP2 26.3.1", "known_error": "We have no test on bands as narrow as its holes', whose masses depend strongly on the functional, and whose real carriers often hop as small polarons, while in our tests the electrons' masses of 12 semiconductors were 8% off HSE06's."}, "notes": ["A carrier's mass is the harmonic mean over directions.", "The distance to the next band is the least at one k-point, among the states within 0.1 eV of the edge.", "Coordinates of k are in the reciprocal axes of the conventional cell.", "The remaining notes are on the crystal's structure and ground state.", "The gap in r²SCAN is typically 20 to 30% too narrow, by our tests."], "structure": {"cell": {"a": 10.443, "b": 10.397, "c": 10.477}, "sites": [["Ca", "4a", 0, 0, 0], ["Ca", "8e", 0.25, 0.0178, 0.25], ["Ca", "8f", 0, 0.2457, 0.7738], ["Te", "4b", 0.5, 0, 0], ["Te", "8c", 0.25, 0.25, 0], ["O", "8f", 0, 0.0552, 0.6695], ["O", "16g", 0.1272, 0.1206, 0.4367], ["O", "16g", 0.143, 0.1798, 0.1295], ["O", "16g", 0.165, 0.1317, 0.8879]], "relaxed_in": "r²SCAN", "starting_structure": "a calculated one from the Materials Project"}, "values": {"electron_mass_mₑ": 0.54, "electron_masses_by_direction_mₑ": {"along c": 0.51, "along a": 0.52, "along b": 0.58}, "electron_density_of_states_mass_mₑ": 0.52, "effective_density_of_conduction_states_at_300_K_per_cm3": 9.5e+18, "conduction_bottom_at": "Γ", "distance_to_the_next_conduction_band_eV": 1.02, "hole_mass_mₑ": 3.5, "hole_masses_by_direction_mₑ": {"along a": 2.1, "along b": 2.7, "along c": 42}, "hole_density_of_states_mass_mₑ": 5.5, "effective_density_of_valence_states_at_300_K_per_cm3": 3.2e+20, "valence_top_at": "zone-boundary point k = (1, 0, 0)", "distance_to_the_next_valence_band_eV": 0.0}, "ground_state": {"method": "r²SCAN", "program": "dft", "energy_above_hull_meV_per_atom": 0, "magnetic_order": "none"}, "run_times": {"this_property": ["r²SCAN single point with band energies, 5 runs (44 atoms, 3×3×3 k-mesh): from 18 s (bands at 26 k-points) to 68 s (bands at 175 k-points) on 16 vCPUs (AMD EPYC), summing to 4.7 min.", "BoltzTraP2, band interpolation and Boltzmann transport (44 atoms, 7 bands, 327 irreducible k-points): 4 s on 4 vCPUs (AMD EPYC).", "Together these used 76 vCPU-minutes."]}}